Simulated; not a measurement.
{"formula": "Sc2O3", "space_group": "C2/m", "property": "electric field gradients and quadrupole couplings", "method": {"name": "r²SCAN", "program": "dft", "known_error": "In our tests on 74 crystals, 83 quadrupole couplings of various elements lay typically 10% from the measured ones, and within 25% four times in five, though small ones can be far off."}, "notes": ["The gradients are for atoms at rest. Vzz is the tensor's principal value of largest size. A coupling is the size of eQVzz/h, for the isotope's tabulated quadrupole moment Q (Stone, IAEA, INDC(NDS)-0833, 2021). A site's number counts its element's sites in the structure's order.", "The remaining notes are on the crystal's structure and ground state.", "The gap in r²SCAN is typically 20 to 30% too narrow, by our tests."], "caution": "Some of these results are doubtful; see the notes after them.", "values": {"sites": {"Sc1": {"Vzz_1e21_V_per_m2": 1.04, "asymmetry": 0.07, "Vzz_axis": "at 63° to its shortest bond (to O)", "isotope": "45Sc", "quadrupole_coupling_size_MHz": 5.55, "highest_NQR_line_MHz": 1.19}, "Sc2": {"Vzz_1e21_V_per_m2": 3.19, "asymmetry": 0.98, "isotope": "45Sc", "quadrupole_coupling_size_MHz": 16.9, "highest_NQR_line_MHz": 3.25}, "Sc3": {"Vzz_1e21_V_per_m2": 4.59, "asymmetry": 0.72, "Vzz_axis": "at 58° to its shortest bond (to O)", "isotope": "45Sc", "quadrupole_coupling_size_MHz": 24.4, "highest_NQR_line_MHz": 4.94}, "O1": {"Vzz_1e21_V_per_m2": -1.33, "asymmetry": 0.42, "isotope": "17O", "quadrupole_coupling_size_MHz": 0.825, "highest_NQR_line_MHz": 0.24}, "O2": {"Vzz_1e21_V_per_m2": 0.77, "asymmetry": 0.7, "isotope": "17O", "quadrupole_coupling_size_MHz": 0.474, "highest_NQR_line_MHz": 0.132}, "O3": {"Vzz_1e21_V_per_m2": 1.2, "asymmetry": 0.73, "isotope": "17O", "quadrupole_coupling_size_MHz": 0.743, "highest_NQR_line_MHz": 0.205}, "O4": {"Vzz_1e21_V_per_m2": -1.0, "asymmetry": 0.11, "isotope": "17O", "quadrupole_coupling_size_MHz": 0.616, "highest_NQR_line_MHz": 0.185}, "O5": {"Vzz_1e21_V_per_m2": -3.72, "asymmetry": 0.4, "isotope": "17O", "quadrupole_coupling_size_MHz": 2.3, "highest_NQR_line_MHz": 0.67}}}, "structure": {"cell": {"a": 13.245, "b": 3.192, "c": 7.995, "beta": 100.6}, "sites": [["Sc", "4i", 0.1358, 0, 0.4866], ["Sc", "4i", 0.1918, 0, 0.1366], ["Sc", "4i", 0.4689, 0, 0.184], ["O", "2a", 0, 0, 0], ["O", "4i", 0.033, 0, 0.6586], ["O", "4i", 0.2908, 0, 0.3786], ["O", "4i", 0.3263, 0, 0.0349], ["O", "4i", 0.3741, 0, 0.7206]], "relaxed_in": "r²SCAN", "starting_structure": "a calculated one from the Open Quantum Materials Database"}, "ground_state": {"method": "r²SCAN", "program": "dft", "energy_above_hull_meV_per_atom": 66, "magnetic_order": "none"}, "notes_on_the_results": {"notes": ["Where the asymmetry is near 1, Vzz's sign and axis say little.", "The remaining notes are on the crystal's structure and ground state.", "The crystal lies 66 meV per atom above another structure of this formula, a measured one (COD 4501808) in space group Ia-3."]}, "run_times": {"this_property": ["r²SCAN single point with electric field gradients (15 atoms, 240 k-points): 4 s on 16 vCPUs (AMD EPYC)."]}}